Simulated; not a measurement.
{"formula": "Cd4OS3", "space_group": "Pmn2_1", "property": "point defect", "of": {"defect": "N on S's site", "site": ["S", "4b", 0.2465, 0.3294, 0.1117]}, "method": {"name": "r²SCAN supercell at one k-point, searched from several starting structures in PBEsol, corrected for its size, and set against HSE06's band edges", "program": "VASP 6.6.1, with our DFT code for the band edges and the permittivity, and pydefect 0.10.1 for the correction", "known_error": "Twenty-four acceptors' levels were 0.26 eV from measured ones on average, and mostly too deep; formation energies were 0.5 eV off for Schottky and Frenkel pairs, nearly all in halides, and a like calculation of neutral oxygen vacancies was 0.8 eV off."}, "notes": ["N₂ and O₂ are taken as no richer than at 1000 K and 1 bar, and all else is at 0 K.", "Only the nearest neighbours are listed, so longer bonds may be left out.", "The remaining notes are on the crystal's structure and ground state.", "The gap of an oxide of Zn, Cd, In or tetravalent Sn in r²SCAN is often half the real one."], "caution": "Some of these results are doubtful; see the notes after them.", "structure": {"cell": {"a": 8.03, "b": 6.96, "c": 6.507}, "sites": [["Cd", "2a", 0, 0.1262, 0], ["Cd", "2a", 0, 0.8214, 0.4485], ["Cd", "4b", 0.2285, 0.6793, 0.0023], ["O", "2a", 0, 0.8263, 0.1096], ["S", "2a", 0, 0.1543, 0.6091], ["S", "4b", 0.2465, 0.3294, 0.1117]], "relaxed_in": "r²SCAN", "starting_structure": "a calculated one from the Alexandria database"}, "values": {"host_band_gap_eV": 1.77, "stable_charges": [0, -1], "transition_levels": [{"charges": "0/-1", "above_valence_band_eV": 0.94, "below_conduction_band_eV": 0.83}], "formation_energy_with_fermi_level_at_valence_band_top_eV": {"0": 3.34, "-1": 4.28}, "formation_energy_with_fermi_level_in_mid_gap_eV": 3.34, "growth_for_these_energies": {"favours_the_defect": "most", "chemical_potentials_from_elements_at_0_K_eV": {"N": -1.03, "S": -1.62}, "in_equilibrium_with": ["the phases into which the crystal would decompose, in its place", "elemental Cd", "N₂ gas at 1000 K and 1 bar", "solid CdS from the Materials Project"]}, "unpaired_electrons": {"0": 1, "-1": 0}, "capture_of_a_carrier": {"charge_before": -1, "captures": "hole", "zero_phonon_line_eV": 0.94, "relaxation_energy_eV": 0.34, "mean_phonon_energy_meV": 23, "huang_rhys_factor": 14.7, "classical_barrier_to_nonradiative_capture_eV": 0.27, "emission_peak_if_radiative_eV": 0.61, "emission_width_at_300_K_eV": 0.32}}, "ground_state": {"method": "r²SCAN", "program": "our DFT code", "energy_above_hull_meV_per_atom": 37, "magnetic_order": "none"}, "notes_on_the_results": {"notes": ["Charges from +1 to −1 were calculated, in a supercell of 48 atoms whose images lie 9.5 Å apart. There, at one mean-value k-point, away from Γ, VASP relaxed ten defect structures with PBEsol, and then, with r²SCAN, the best at each charge that the defect held. A relaxation stops, often at its first step in the second functional, once it is predicted to gain under 4 meV more in the first or 8 meV in the second, and that gain is counted. One that runs out of steps may have up to 50 meV left. The size correction (after Kumagai and Oba) uses a static permittivity of 9.5 to 10.3 by axis. Of two sites it is on the one that is lowest at a charge of −1, by 0.08 eV in PBEsol. Its other charges were started only there, and on another site its levels may differ.", "Aligned by the mean electrostatic potential, HSE06's valence-band top lies 0.43 eV below r²SCAN's, and its conduction-band bottom 0.21 eV above r²SCAN's, whose gap is 1.13 eV with the supercell's settings. Unless it is said below, a deep level stays put while those edges move, so its depth changes by that edge's shift.", "At a charge of −1, it has 4 Cd at 2.18 Å, where S had 4 Cd at 2.52 to 2.55 Å. At a charge of 0, with one unpaired electron and 67% of the atoms' spin on one N, it has 4 Cd at 2.25 Å, where S had 4 Cd at 2.52 to 2.55 Å.", "These energies put the crystal 37 meV per atom above its competing phases of other formulas, so it is taken as level with them, which narrows the chemical potentials' range or fixes them.", "At a charge of −1 the defect can capture a hole from the valence-band top, which frees 0.94 eV. The atoms then move, by 3.2 amu^½ Å in mass-weighted distance, and give 0.34 eV to phonons, so the emission peaks at 0.61 eV. Of that relaxation, 0.12 eV is the correction for the cell's size, mostly for the ions' polarisation beyond it. The motion and its forces are only those within the cell. By the forces that set off that motion, the phonons' mean energy is 23 meV, and so the Huang–Rhys factor is 15. That makes the band 0.21 eV wide at half its height in the cold, and 0.32 eV at 300 K. The two states' parabolas cross 0.27 eV up, which is the classical barrier to capture without light. Any error in HSE06's gap passes into these energies. Stiff modes rule the phonons' mean energy, so the Huang–Rhys factor is a lower bound. In our tests in GaN, this method's emission peaks were 0.15 to 0.9 eV too low.", "At a charge of +1 at least one starting structure didn't settle, or rearranged the whole cell, and is left out."]}, "run_times": {"this_property": ["Our DFT code, r²SCAN single point (16 atoms, 36 k-points): 18 s on 4 vCPUs (AMD EPYC).", "Our DFT code, HSE06 single point (16 atoms, 54 k-points): 3.5 min on 16 vCPUs (AMD EPYC).", "Our DFT code, r²SCAN single point with band energies (16 atoms, 54 k-points, bands at 4 k-points): 21 s on 4 vCPUs (AMD EPYC).", "Our DFT code, r²SCAN DFPT Γ-point phonons, permittivity and Born charges with their ground state (16 atoms, 72 k-points, 336-point k-mesh for the density and further k-points of its own for the field's response): 6.7 min on 16 vCPUs (AMD EPYC).", "pydefect, finite-size charge corrections, 11 runs: 2 to 3 s each on 4 vCPUs (AMD EPYC), summing to 23 s.", "Its runs, timed or not, include those on the perfect crystal, and any on an element, but not those behind its hull of competing phases."]}}